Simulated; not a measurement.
{"subject": "Diffusion of one F adatom on Cu(100)", "series": ["Adatoms on Cu(100), in which the adatom changes", "F adatoms on metals' fcc (100) faces, in which the substrate's metal changes"], "substrate": "The cell has Cu₈₀ and one adatom, in 10.07 × 10.07 Å at 90°, and is 22.6 Å high. It was cut from the fcc crystal (a = 3.561 Å in r²SCAN+rVV10), with close-packed rows along x, and its lowest 32 atoms are held. The clean slab was relaxed in each semilocal method, also from one random shake, which found nothing lower by over 0.02 eV. No other reconstruction was tried, whatever the real face does.", "method": {"r²SCAN+rVV10": "Plane-wave PAW in the DFT code, with a cutoff of 570 eV (the middle of a smooth one), 3 × 3 k-points centred on Γ, Gaussian smearing of 0.15 eV extrapolated to zero, and a dipole correction. Sites and saddles were run without spin, unless a test of each found a lower magnetic state. Each site and saddle is converged to 0.03 eV/Å on DFT's own forces, and each saddle's DFT curvature along its path is negative or nearly zero, unless a doubt says otherwise. Forces had an SCF tolerance of 1e-6 eV an atom, which is looser than the default. Each energy had the default, and the program's search for lower electronic states.", "PBEsol": "Converged in the same way at its own lattice constant (+0.1%), with a cutoff of 510 eV. Its points began at r²SCAN+rVV10's, and it had no search of its own for other sites or paths.", "RPBE": "Converged in the same way at its own lattice constant (+3.2%), with a cutoff of 510 eV. r²SCAN+rVV10's points didn't give its barriers, so it had a search of its own, from those paths.", "search": "The learned potential PET-MAD-S v1.6.0, corrected to this case's 8 r²SCAN+rVV10 points, proposed the structures. From 5 unlike places it found 2 sites and traced 1 path between sites. Exchange with the surface's atoms isn't covered. Every energy here is DFT's, but which sites a saddle joins, and the stability of each point in other directions, rest on that corrected potential.", "left_out": "The energies have no zero-point or thermal part, and no spin–orbit coupling. The cell is neutral, and the surface has no defects but those named."}, "known_errors": ["Against 87 measured barriers on flat faces, mostly of metals, r²SCAN+rVV10's median error is 26% (0.08 eV), more often too high than too low, which misses our mark of 20%. Between cases that share an adatom or a substrate and differ by over 0.1 eV, it has the right order in 169 of 186 pairs, with a mean error of 47% of the mean difference. The measurements have errors too, and those of different laboratories sometimes differ severalfold. On the 67 that all three have, the median errors are 25% in r²SCAN+rVV10, 26% in PBEsol and 19% in RPBE.", "Against 26 measured adsorption energies of metal atoms, nearly all on metals, r²SCAN+rVV10's median error is 26% (0.53 eV; always guessing the measured median gives 15%), and it binds too strongly in 21. That misses our mark of 10%.", "A harder search from other starts, begun on another potential, was made for 24 random cases of this sort. It changed none of 31 barriers by over 0.03 eV, and 2 more had a value in only one of the searches. Rearranged structures are only met by chance, and it met one over 0.1 eV below the usual search's lowest in 1 of those cases. In one its lowest site was 1.6 eV (20%) higher.", "In 15 random cases on flat metals, two more layers with a finer k-mesh and more vacuum changed barriers by a mean of 0.01 eV (2% of their mean size) and at most 0.03 eV, and adsorption energies by a mean of 0.04 eV (1% or less of their mean size) and at most 0.14 eV. In 1 case the larger cell gave no barrier. In one more the two cells' lowest sites were unlike structures, 2.8 eV apart.", "In 11 random cases on flat metals, a wider cell changed barriers by a mean of 0.01 eV (3% of their mean size) and at most 0.07 eV, and adsorption energies by a mean of 0.04 eV (1% of their mean size) and at most 0.11 eV. In one more the two cells' lowest sites were unlike structures, 1.1 eV apart."], "meanings": "An adsorption energy is from the clean slab and the free atom, and is negative where the atom binds. A barrier for hopping is the highest saddle on the lowest route that was found from the adatom's lowest site to a copy of it, less that site's energy. A structure counts as rearranged, and not as a site, if an atom of the slab has left its place, or if the adatom lies over 2 Å below where it would touch the slab from above (by covalent radii).", "energies_eV": {"barrier for hopping, in the easiest direction": {"r²SCAN+rVV10": 0.021, "PBEsol": 0.039, "RPBE": 0.092}, "adsorption energy": {"r²SCAN+rVV10": -4.163, "PBEsol": -4.328, "RPBE": -3.769}}, "agreement_between_methods": ["The barrier for hopping spans 0.071 eV among these 3 methods, or 140% of their mean size.", "The adsorption energy spans 0.559 eV among these 3 methods, or 14% of their mean size.", "They agree on the sign of each energy that more than one of them gives."], "rates_per_second": {"about": "At 25, 100, 250 and 400 °C, for crossing one copy of that saddle from the site that its barrier counts from, by transition-state theory with no tunnelling or recrossing. Every method takes r²SCAN+rVV10's prefactors, which treat the adatom alone, on a held slab, as a quantum harmonic oscillator. The prefactors haven't been checked against measurements, and an error of 0.1 eV in a barrier changes a rate 49-fold at 25 °C and 5.6-fold at 400 °C.", "hopping, in the easiest direction": {"prefactor": "2.5e12, 2.4e12, 2.4e12, 2.4e12 (from vibrations of 1.6, 8.0 and 11.1 THz at the site, and 6.1 and 10.0 THz across the saddle)", "note": "The barrier is under 3 kT from 25 °C in r²SCAN+rVV10 and PBEsol, and from 100 °C in RPBE. The motion is then no longer by separate hops, and the rate is only a scale.", "r²SCAN+rVV10": "1.1e12, 1.3e12, 1.5e12, 1.7e12", "PBEsol": "5.5e11, 7.3e11, 1.0e12, 1.2e12", "RPBE": "6.9e10, 1.4e11, 3.1e11, 4.9e11", "fastest_over_slowest": "16, 9.1, 4.8, 3.4"}}, "routes_in_r²SCAN+rVV10": {"barrier for hopping, in the easiest direction": "Routes of this height span the whole plane. On the corrected potential one of them has 2 moves, of 1.3 and 1.3 Å, and advances by (0.0, 2.5) Å."}, "sites_and_saddles_in_r²SCAN+rVV10": {"lowest site": {"place": "a bridge", "nearest_neighbours_A": "2 Cu at 1.95", "height_over_the_clean_slab's_outermost_atom_A": 1.53, "most_displaced_atom_of_the_slab": "Cu, by 0.13 Å", "adatom's_Bader_charge_e": -0.72, "adatom's_Hirshfeld_moment_muB": 0.0, "change_in_the_work_function_eV": 0.3, "atoms_around_the_adatom_A": "F 0.00 0.00 0.00; Cu -1.33 0.00 -1.43; Cu 1.33 0.00 -1.43; Cu -1.27 2.56 -1.55; Cu 1.27 2.56 -1.55; Cu 1.27 -2.55 -1.55; Cu -1.27 -2.56 -1.55; Cu 0.00 -1.24 -3.24; Cu 0.00 1.25 -3.24; Cu -3.80 0.00 -1.54; Cu 3.80 0.00 -1.54"}, "saddle of the hop": {"energy_over_the_lowest_site_eV": 0.021, "place": "0.5 Å from a fourfold hollow", "nearest_neighbours_A": "2 Cu at 2.00", "height_over_the_clean_slab's_outermost_atom_A": 1.39, "most_displaced_atom_of_the_slab": "Cu, by 0.10 Å", "adatom's_Bader_charge_e": -0.73, "adatom's_Hirshfeld_moment_muB": 0.0, "change_in_the_work_function_eV": 0.23, "adatom's_rough_share_of_the_motion_along_the_path": 0.97, "atoms_around_the_adatom_A": "F 0.00 0.00 0.00; Cu -1.31 -0.74 -1.31; Cu 1.32 -0.74 -1.31; Cu -1.27 1.83 -1.38; Cu 1.28 1.83 -1.39; Cu 0.00 0.54 -3.13; Cu 0.00 -1.96 -3.10; Cu -1.26 -3.27 -1.40; Cu 1.26 -3.27 -1.40; Cu -2.50 0.53 -3.11; Cu 2.50 0.53 -3.11; Cu -3.80 -0.72 -1.40; Cu 3.80 -0.72 -1.40"}, "other site 1": {"energy_over_the_lowest_site_eV": -0.001, "place": "a fourfold hollow", "nearest_neighbours_A": "1 Cu at 2.18, 3 Cu at 2.19", "height_over_the_clean_slab's_outermost_atom_A": 1.25, "most_displaced_atom_of_the_slab": "Cu, by 0.06 Å", "adatom's_Bader_charge_e": -0.74, "adatom's_Hirshfeld_moment_muB": 0.0, "change_in_the_work_function_eV": 0.15, "atoms_around_the_adatom_A": "F 0.00 0.00 0.00; Cu -1.28 -1.29 -1.21; Cu -1.28 1.29 -1.21; Cu 1.29 -1.29 -1.21; Cu 1.29 1.29 -1.21; Cu 0.00 0.00 -3.02; Cu -2.50 0.00 -2.97; Cu 0.00 -2.50 -2.97; Cu 0.00 2.50 -2.97; Cu 2.50 0.00 -2.97; Cu -3.79 -1.25 -1.26; Cu -3.79 1.26 -1.26; Cu -1.25 -3.79 -1.26; Cu 1.26 -3.79 -1.26; Cu -1.25 3.79 -1.26; Cu 3.79 -1.25 -1.26; Cu 1.26 3.79 -1.26; Cu 3.79 1.26 -1.26"}}, "in_the_other_searches": {"RPBE": {"lowest site": {"place": "a bridge", "nearest_neighbours_A": "2 Cu at 2.01", "size_of_the_adatom's_moment_muB": 0.0}, "saddle of the easiest hop": {"place": "a fourfold hollow", "nearest_neighbours_A": "1 Cu at 2.26, 1 Cu at 2.27, 1 Cu at 2.28, 1 Cu at 2.29", "size_of_the_adatom's_moment_muB": 0.0}}}, "clean_surface": {"work_function_eV": {"r²SCAN+rVV10": 4.6, "PBEsol": 4.63, "RPBE": 4.31}, "top_layer's_d_band_centre_from_the_Fermi_level_eV": {"r²SCAN+rVV10": {"Cu": -2.51}}}, "free_atom": {"moment_muB": {"r²SCAN+rVV10": 1.0, "PBEsol": 1.0, "RPBE": 1.0}}, "run_times": ["r²SCAN+rVV10 relaxation of a bulk metal in the DFT code (1 atoms): 8 s on 8 vCPUs (AMD EPYC).", "r²SCAN+rVV10 relaxation of a clean slab (80 atoms): 375 s on 16 vCPUs (AMD EPYC).", "search for sites and paths on the learned potential PET-MAD-S v1.6.0 (81 atoms): 58 s on 8 vCPUs (Intel Xeon).", "r²SCAN+rVV10 single points that steer the search in the DFT code (81 atoms): 212 s on 16 vCPUs (AMD EPYC).", "search for sites and paths on the learned potential PET-MAD-S v1.6.0, corrected to the DFT points so far, 4 runs (81 atoms): 151 to 210 s each on 8 vCPUs (AMD EPYC).", "r²SCAN+rVV10 points that settle a minimum, and its search for lower states, in the DFT code, 2 runs (81 atoms): 571 to 597 s each on 16 vCPUs (AMD EPYC).", "r²SCAN+rVV10 points that settle a saddle, and its search for lower states, in the DFT code (81 atoms): 1,630 s on 16 vCPUs (Intel Xeon Platinum 8488C).", "r²SCAN+rVV10 single point of a clean slab, with the search for lower states, in the DFT code (80 atoms): 904 s on 16 vCPUs (AMD EPYC).", "r²SCAN+rVV10 states of a free atom in the DFT code (1 atoms): 36 s on 8 vCPUs (AMD EPYC).", "r²SCAN+rVV10 single points for the adatom's vibrations in the DFT code, 2 runs (81 atoms): 399 to 402 s each on 16 vCPUs (Intel Xeon).", "PBEsol relaxation of a bulk metal in the DFT code (1 atoms): 7 s on 8 vCPUs (AMD EPYC).", "PBEsol relaxation of a clean slab, 2 runs (80 atoms): 21 to 191 s each on 16 vCPUs (AMD EPYC).", "PBEsol single point of a clean slab, with the search for lower states, in the DFT code (80 atoms): 256 s on 16 vCPUs (AMD EPYC).", "PBEsol states of a free atom in the DFT code (1 atoms): 11 s on 8 vCPUs (AMD EPYC).", "PBEsol points that settle a minimum, and its search for lower states, in the DFT code, 2 runs (81 atoms): 410 to 477 s each on 16 vCPUs (AMD EPYC, Intel Xeon 6975P-C).", "PBEsol points that settle a saddle, and its search for lower states, in the DFT code (81 atoms): 322 s on 16 vCPUs (AMD EPYC).", "RPBE relaxation of a bulk metal in the DFT code (1 atoms): 6 s on 8 vCPUs (AMD EPYC).", "RPBE relaxation of a clean slab, 2 runs (80 atoms): 19 to 221 s each on 16 vCPUs (AMD EPYC).", "RPBE single point of a clean slab, with the search for lower states, in the DFT code (80 atoms): 273 s on 16 vCPUs (AMD EPYC).", "RPBE states of a free atom in the DFT code (1 atoms): 22 s on 8 vCPUs (AMD EPYC 9755).", "RPBE points that settle a minimum, and its search for lower states, in the DFT code, 2 runs (81 atoms): 493 to 560 s each on 16 vCPUs (Intel Xeon).", "RPBE points that settle a saddle, and its search for lower states, in the DFT code (81 atoms): 433 s on 16 vCPUs (AMD EPYC).", "RPBE single points that steer the search in the DFT code (81 atoms): 84 s on 16 vCPUs (AMD EPYC)."]}